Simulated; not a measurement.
{"film": "amorphous In–Ga–Zn oxide (In:Ga:Zn = 1:4:1)", "defect": "an oxygen vacancy", "method": "Plane-wave PAW DFT in VASP 6.6.1, with the potentials In_d, Ga_d_GW, Zn, O and H, at 450 eV, in a periodic amorphous cell of about 72 metal atoms, made self-consistent at the one k-point (¼, ¼, ¼). Each run begins with a rough one in PBEsol, which in a charged cell gives a BRMIX warning, as it starts from neutral atoms. Every run is a single point at a structure that r²SCAN relaxed in our DFT code, in a cell that a learned potential had quenched. A defect's structure is a minimum from a search about one site. It needn't be the lowest there, nor its charge the stable one. The cell has one defect for about 100 O, and a uniform background cancels any charge. Its O are matched to the perfect film's by the least movement, which also names any vacant site, and a distance from the defect is from the nearest of that site and its H. r²SCAN and LAK are meta-GGAs, and HSE06 is a screened hybrid. A quadrupole coupling, as NMR sees it, is C_Q = eQV_zz/h, where V_zz is the largest principal value in size of the electric field gradient at the nucleus, with the atoms at rest and no spin. η is that tensor's asymmetry, from 0 to 1, and near 1 the sign of C_Q means little. Q is 2.85783 for ²H, −25.58 for ¹⁷O, 772 for ¹¹⁵In, 107 for ⁷¹Ga and 122 for ⁶⁷Zn, in mb (Pyykkö, Mol. Phys. 116, 1328, 2018), the last good to 8%. The cores are frozen, so their polarisation is left out. The atoms described are any H, any hydroxyl's O, the nearest metal to any H on metal and, where electrons are trapped, the nearby metal or pair of metals whose spheres gain most s electrons in r²SCAN. Beside an H, those must also match the metals that hold the electrons in our DFT code. If that leaves no O or no metal, the most changed one is added, which is that within 4 Å whose 1s level the defect moves most, up or down. In, Ga and Zn count as bonded to O within 2.65, 2.35 and 2.5 Å, and to H within 2.45, 2.2 and 2.25, and H to O within 1.3.", "film's_making": "The film is modelled by 8 cubic, periodic and stoichiometric cells of 174 atoms, with no surface and no hydrogen of their own. A learned potential cooled each from a melt, at 10 K/ps from 1,900 to 700 K, at no pressure. r²SCAN relaxed the cells to zero pressure, though a cube keeps a shear stress of about 1 GPa, and aged them: it put a vacancy (neutral, and +2) or a proton at each O, or a hydride beside each metal atom, relaxed, undid that and relaxed again, and kept any form that was over 0.04 eV lower with no O–O or metal–metal bond. A wider search can still find lower ones. A sputtered or ALD film isn't made so, and its structure may differ.", "known_errors": "Against PySCF's r²SCAN with all electrons in 11 small molecules, the gradients at In, Ga and Zn were on average 10 to 12% too small with the usual potentials, and 2 to 4% with semicore ones, which free the next s and p shells. With either they were about 4% too small at O, and 3% too large at H. In four cells of amorphous InGaZnO₄, semicore potentials raised In's by 10%, Ga's by 9% and Zn's by 4%. No value here is corrected for that. In five defects' cells with the usual potentials, a cutoff of 600 eV or four k-points moved an element's in r²SCAN by under 1% on average. No larger cell was tried, and no second code has repeated a film.", "lab_check": "Against seven measured couplings of Zn, Ga and O in crystalline oxides and hydroxides, r²SCAN's median miss was 20%, which misses our bar of 15%, LAK's 20% and HSE06's 18%. r²SCAN's were 20 to 26% too small at three Ga, 43% at the one Zn, and up to 17% too large at three O. With semicore potentials, which we tried afterwards, its median miss was 18%. We found none at In or H, or in a film.", "series": "Quadrupole couplings: oxygen vacancies in amorphous In–Ga–Zn oxide (In:Ga:Zn = 1:4:1)", "cell": {"name": "cell 8, site 82", "atoms_with_no_defect": "In12 Ga48 Zn12 O102", "side_Å": 12.8, "film's_density_g/cm³": 5.53}, "charge": "+2", "metals_about_the_vacant_site_in_the_perfect_film": "Ga3", "atoms_within_4_Å_of_the_defect_or_described_below,_by_their_numbers_in_this_cell,_xyz_in_Å": "the vacant site: 0.00 0.00 0.00; O 87: 1.97 0.80 -0.66; Ga 16: 1.33 -0.48 -1.97; Ga 59: 2.43 0.58 1.05; O 152: 0.22 0.94 -2.61; O 127: -0.65 0.04 2.77; O 132: -1.31 2.22 1.27; O 120: 2.04 -1.88 -0.77; O 92: -0.43 -2.41 1.51; Ga 33: -2.19 0.47 1.87; O 83: -2.16 -0.39 -1.97; O 167: 2.33 -0.86 2.13; Ga 40: -1.59 1.18 -2.62; O 104: 1.75 1.93 2.18; Ga 42: 2.01 2.55 -1.22; Ga 47: -0.90 3.35 -0.14; Ga 35: 1.34 -2.38 2.15; O 135: -3.44 0.27 0.53; O 107: 0.55 -2.01 -2.86; Ga 49: 0.39 1.45 3.38; Ga 26: -3.48 -1.12 -0.72; O 161: 0.88 3.62 -0.25; O 166: -1.56 2.90 -1.80; O 105: -2.52 -2.77 -1.02; In 2: -1.53 -2.28 -2.81; Ga 37: -1.16 -1.87 3.34", "about_this_form": ["A wider search in r²SCAN has since found a lower form at this site and charge."], "nuclei": [{"nucleus": "¹⁷O of atom 87", "is": "the most changed O within 4 Å", "neighbours_(and_how_many_O_each_metal_has)": "Ga at 1.79 Å (4 O), Ga at 1.84 Å (4 O), Ga at 1.93 Å (5 O)", "from_the_defect_Å": 2.23, "in_the_perfect_film": "Ga at 1.82 Å (4 O), Ga at 1.85 Å (4 O), Ga at 1.97 Å (6 O)", "moved_from_there_Å": 0.4, "in_the_perfect_film_in_r²SCAN": {"C_Q_MHz": 4.04, "η": 0.22}, "C_Q_MHz": {"r²SCAN": 5.55, "LAK": 5.08, "HSE06": 5.79}, "η": {"r²SCAN": 0.37, "LAK": 0.38, "HSE06": 0.36}}, {"nucleus": "⁷¹Ga of atom 59", "is": "the most changed metal within 4 Å", "neighbours": "O at 1.79, 1.80, 1.89 and 1.91 Å; nearest metal In at 2.80 Å", "from_the_defect_Å": 2.71, "in_the_perfect_film": "O at 1.83, 1.85, 1.87 and 1.91 Å; nearest metal Ga at 2.80 Å", "moved_from_there_Å": 0.86, "in_the_perfect_film_in_r²SCAN": {"C_Q_MHz": -20.1, "η": 0.3}, "C_Q_MHz": {"r²SCAN": -23.6, "LAK": -23.6, "HSE06": -24.6}, "η": {"r²SCAN": 0.42, "LAK": 0.43, "HSE06": 0.44}}], "other_atoms_within_4_Å": {"columns": "the atom (and its neighbours), its distance from the defect in Å, C_Q in MHz in the perfect film in r²SCAN, the same here in r²SCAN, LAK and HSE06, and η here in r²SCAN", "rows": ["Ga 16 (5 O, was 6 O) 2.43 26.1 18.8 18.9 19.5 0.36", "O 152 (Ga2Zn) 2.78 3.88 4.13 3.85 4.30 0.92", "O 127 (Ga3) 2.84 5.12 4.74 4.38 4.95 0.34", "O 132 (Ga3) 2.87 4.70 4.55 4.33 4.71 0.39", "O 120 (Ga2Zn) 2.88 3.74 3.67 3.54 3.75 0.62", "O 92 (Ga3) 2.88 4.95 4.68 4.39 4.79 0.36", "Ga 33 (5 O, was 4 O) 2.92 24.1 -32.2 -32.4 -33.6 0.46", "O 83 (InGa2) 2.95 5.50 5.21 4.80 5.44 0.60", "O 167 (InGa2) 3.27 5.20 5.35 5.03 5.55 0.47", "Ga 40 (4 O) 3.29 25.4 23.7 23.5 24.5 0.31", "O 104 (InGa2, was In2Ga2) 3.40 3.81 4.59 4.29 4.77 0.54", "Ga 42 (4 O) 3.47 13.3 13.1 13.2 13.6 0.87", "Ga 47 (4 O) 3.48 12.7 22.1 22.2 22.8 0.22", "Ga 35 (4 O) 3.48 20.3 19.3 19.4 20.1 0.48", "O 135 (Ga3) 3.49 6.70 6.28 6.01 6.39 0.25", "O 107 (In2GaZn) 3.54 2.04 -2.11 -1.90 -2.33 0.90", "Ga 49 (4 O) 3.70 -16.6 -15.0 -15.2 -15.6 0.94", "Ga 26 (5 O) 3.73 -13.3 -10.4 -10.5 -10.8 0.54", "O 161 (InGa2) 3.74 4.92 4.76 4.47 4.94 0.58", "O 166 (Ga3) 3.75 6.25 6.12 5.83 6.28 0.23", "O 105 (InGa2) 3.87 3.29 3.15 2.84 3.39 0.71", "In 2 (5 O) 3.93 120 114 111 121 0.80", "Ga 37 (6 O) 4.00 -26.1 -21.8 -22.2 -22.5 0.16"]}, "run_times": ["r²SCAN ground state, with core levels and field gradients, in VASP, 2 runs (173 to 174 atoms): 774 to 799 s each on 16 vCPUs (AMD EPYC).", "LAK ground state, with core levels and field gradients, in VASP (173 atoms): 1,044 s on 16 vCPUs (AMD EPYC).", "HSE06 ground state, with core levels and field gradients, in VASP (173 atoms): 4,156 s on 16 vCPUs (AMD EPYC)."]}